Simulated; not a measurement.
{"formula": "CrSnIrO6", "space_group": "P4_2nm", "property": "magnetocrystalline anisotropy and orbital moments", "method": {"name": "r²SCAN with spin–orbit coupling, by second variation with a local stand-in for r²SCAN's exchange–correlation kernel in the spins' response", "program": "dft", "known_error": "On insulators with first-row d³ or high-spin d⁵ ions in our tests, it missed the measured anisotropy by up to 0.35 meV per magnetic atom."}, "notes": ["The finest k-mesh has 1,728 points, with 114 empty bands and a smearing of 0.1 eV.", "An element's sites are numbered as they come in the structure.", "The remaining notes are on the crystal's structure and ground state.", "The magnetic orders were compared without spin–orbit coupling, which is strong on Ir, and can change which is lowest.", "r²SCAN+U can choose the wrong magnetic order, or give one to a crystal that really has none."], "caution": "Some of these results are doubtful; see the notes after them.", "values": {"anisotropy_constant_MJ_per_m3": null}, "structure": {"cell": {"a": 4.579, "c": 9.359}, "sites": [["Cr", "2a", 0, 0, 0], ["Sn", "2a", 0, 0, 0.3311], ["Ir", "2a", 0, 0, 0.6648], ["O", "4c", 0.1847, 0.1847, 0.8332], ["O", "4c", 0.1966, 0.1966, 0.5036], ["O", "4c", 0.1998, 0.1998, 0.1601]], "relaxed_in": "r²SCAN+U (U = 1 eV on Cr)", "starting_structure": "a calculated one from the Alexandria database"}, "ground_state": {"method": "r²SCAN+U", "program": "dft", "energy_above_hull_meV_per_atom": 43, "magnetic_order": "ferrimagnetic"}, "notes_on_the_results": {"notes": ["None of the figures below is given as a value, since r²SCAN loses the gap that the crystal has in its ground state.", "Spin–orbit coupling is added to the collinear state by second variation. In r²SCAN the spin moments within atomic spheres are Cr 2.22, Ir −0.69, O1 −0.10, O2 −0.12, O3 −0.11 μB. This calculation leaves out the U, so its moments and gap differ from the ground state's. The net spin moment gives μ₀M = 0.12 T. The magnetic atoms are taken to be those of Cr and Ir.", "The easy axis comes out as c. Spins at right angles to it, along a, cost 12.77 meV per magnetic atom more, so K = 41.71 MJ/m³, to within about 0.19 from the k-points and their smearing.", "Orbital moments within atomic spheres, in second variation, with the spins along c and then along a, and positive where parallel to the atom's spin: Cr −0.049 and −0.039; Ir 0.076 and 0.053; O1 0.011 and 0.008; O2 0.010 and 0.010; O3 0.017 and 0.004 μB.", "In the calculated order, spins are opposed in all of the Cr–Ir pairs at 3.14 Å and in all at 3.59 Å. The real crystal's pattern can be another.", "The remaining notes are on the crystal's structure and ground state.", "The crystal has moments on Ir, which has no U, and in our tests on such compounds so narrow a gap in r²SCAN+U was typically a seventh of HSE06's."]}, "run_times": {"this_property": ["r²SCAN single point with force-theorem magnetic anisotropy (18 atoms, 72 k-points, spin-polarised): 1.9 min on 4 vCPUs (AMD EPYC).", "r²SCAN single point with force-theorem magnetic anisotropy, 2 runs (18 atoms, 216 k-points, spin-polarised): 57 s and 2.7 min (1,728-point k-mesh for the non-self-consistent bands) on 16 vCPUs (AMD EPYC).", "pymatgen, Ewald sums of magnetic dipoles: 1 s on 4 vCPUs (Intel Xeon).", "Together these used 66 vCPU-minutes."]}}